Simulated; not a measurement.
{"formula": "K6Au2HgO", "space_group": "C2/m", "property": "band gap", "method": {"name": "HSE06, without phonons or spin–orbit coupling, but for the values that name the coupling", "program": "dft", "known_error": "In our tests HSE06 closed several narrow gaps, of up to 0.3 eV, and an optical one of 0.75 eV. A zero can also be false where the real crystal has a lower symmetry."}, "notes": ["The calculation keeps the crystal's symmetry, so it could miss a gap that needs orbitals or charges to order, or atoms to pair."], "values": {"band_gap_eV": 0.0, "band_gap_with_spin_orbit_eV": 0.0}, "structure": {"cell": {"a": 9.043, "b": 9.849, "c": 8.36, "beta": 114.13}, "sites": [["K", "4i", 0.2048, 0, 0.4467], ["K", "8j", 0.0623, 0.33, 0.7759], ["Au", "4i", 0.2203, 0, 0.8385], ["Hg", "2a", 0, 0, 0], ["O", "2d", 0, 0.5, 0.5]], "relaxed_in": "r²SCAN", "starting_structure": "a calculated one from the Alexandria database"}, "ground_state": {"method": "r²SCAN", "program": "dft", "energy_above_hull_meV_per_atom": 36, "band_gap_eV": 0.0, "band_gap_with_spin_orbit_eV": 0.0, "magnetic_order": "none"}, "notes_on_the_results": {"notes": ["When HSE06 is made self-consistent with spin–orbit coupling, there is still no gap."]}, "run_times": {"this_property": ["HSE06 single point with band energies (10 atoms, 45 k-points, bands at 6 k-points): 30 s on 16 vCPUs (Intel Xeon).", "r²SCAN+SOC single point with band energies (10 atoms, 100 k-points, with a search for the band edges over many further k-points): 42 s on 16 vCPUs (Intel Xeon).", "HSE06+SOC single point with band energies (10 atoms, 45 k-points, bands at 4 k-points): 3.2 min on 32 vCPUs (Intel Xeon).", "Together these used 2.0 vCPU-hours."]}}